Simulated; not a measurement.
{"formula": "SnS2", "space_group": "P-3m1", "property": "dielectric response", "method": {"name": "r²SCAN perturbation theory for the field, and r²SCAN+rVV10 finite displacements for the vibrations, at 0 K", "program": "dft", "known_error": "In our tests against measurements, in r²SCAN, electronic permittivities of main-group and closed-shell compounds were typically 4% too high (65 crystals), and static ones under 20 were 4% off (85, mostly measured at room temperature)."}, "notes": ["The indices and the reflectance, at normal incidence, hold well below the gap and above the vibrations, and the polarisability is by Clausius and Mossotti's relation. A single permittivity is a mean over directions, and the single index and the reflectance follow from the mean electronic permittivity. The principal indices are listed lowest first, and the birefringence is their spread.", "Tensors have x along a and y in the plane of a and b, and a Born tensor is that of the atom at its site's listed position, with a row for each direction of the field.", "The listed frequencies are harmonic, at Γ and transverse, with each degenerate set given once. Stability away from Γ wasn't calculated.", "The values leave out spin–orbit coupling.", "The remaining notes are on the crystal's structure and ground state.", "The gap in r²SCAN+rVV10 is typically 20 to 30% too narrow, by our tests."], "structure": {"cell": {"a": 3.661, "c": 5.965}, "sites": [["Sn", "1a", 0, 0, 0], ["S", "2d", "1/3", "2/3", 0.2455]], "relaxed_in": "r²SCAN+rVV10", "starting_structure": "a measured one from the Crystallography Open Database"}, "values": {"static_permittivity": 13.1, "electronic_permittivity": 6.72, "ionic_permittivity": 6.43, "refractive_index": 2.59, "principal_refractive_indices": [2.275, 2.737, 2.737], "birefringence": 0.462, "reflectance_below_the_gap": 0.197, "electronic_polarisability_Å3_per_formula_unit": 10.8, "static_permittivity_tensor": [[16.9, 0, 0], [0, 16.9, 0], [0, 0, 5.64]], "electronic_permittivity_tensor": [[7.49, 0, 0], [0, 7.49, 0], [0, 0, 5.18]], "born_charges_e": [{"site": "Sn", "mean": 3.86, "tensor": [[4.89, 0, 0], [0, 4.89, 0], [0, 0, 1.79]]}, {"site": "S", "mean": -1.93, "tensor": [[-2.45, 0, 0], [0, -2.45, 0], [0, 0, -0.9]]}], "infrared_active_frequencies_cm-1": [208, 344], "permittivity_that_each_adds": [6.27, 0.15], "other_optical_frequencies_cm-1": [210, 318], "highest_polar_longitudinal_frequency_cm-1": 359}, "measured": ["The measured highest infrared-active phonon that isn't an LO mode is 339 cm⁻¹, at room temperature, by far-infrared reflectivity, on a single crystal (Mitrinovic, Fizika, 1978).", "A measured frequency includes anharmonicity, which a harmonic one leaves out, and a mode that the measurement doesn't see can lie higher.", "Measured: electronic permittivity 5.7 (along c).", "Measured: electronic permittivity 5.7 (along c, infrared reflectivity).", "Measured: electronic permittivity 7.6 (in the basal plane).", "Measured: refractive index 2.85 (in the basal plane).", "Measured: refractive index 2.16 (along c).", "Measured: size of the birefringence 0.69 (CdI2 type, single crystal, at 690 nm).", "Measured: static permittivity 6.2 (along c).", "Measured: static permittivity 17.8 (in the basal plane)."], "ground_state": {"method": "r²SCAN+rVV10", "program": "dft", "energy_above_hull_meV_per_atom": 0, "magnetic_order": "none"}, "notes_on_the_results": {"notes": ["Of the 6.43 that the ions add to the mean permittivity, 6.27 comes from the vibration at 208 cm⁻¹ (kinetic energy 65% S and 35% Sn). The polar vibrations' mean frequency, weighted by what each adds and taken over inverse squares, is 210 cm⁻¹.", "The lowest optical vibration's kinetic energy is 65% S and 35% Sn, and the highest one's 65% S and 35% Sn.", "The structure's symmetry forbids piezoelectricity."]}, "run_times": {"this_property": ["r²SCAN+rVV10 finite-difference Γ-point phonons with their ground state (3 atoms, 243 k-points): 26 s on 4 vCPUs (Intel Xeon).", "r²SCAN DFPT permittivity and Born charges with their ground state (3 atoms, 243 k-points, 400-point k-mesh for the field's response in a reduced basis): 28 s on 4 vCPUs (AMD EPYC 9R45).", "Together these used 3.6 vCPU-minutes."]}}